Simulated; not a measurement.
{"formula": "C16H26Cu2N4O12", "space_group": "P-1", "property": "surface energy and band edges", "of": {"face": "(0 0 1)", "terminations": ["H (out of H2O), with CN at 0.95 Å and CH3 at 1.89 Å beneath it as cut", "H, with H at 0.71 Å, H at 0.87 Å, C at 0.98 Å, O at 1.20 Å, HO (out of H2O) at 1.53 Å and C2H at 1.76 Å beneath it as cut"]}, "method": {"name": "r²SCAN+rVV10 on a slab, with HSE06 for the band edges that are marked so", "program": "dft", "known_error": "Magnets with a gap are untested, and on ten faces of other crystals ionisation energies were on average 0.8 eV too low in r²SCAN and 0.4 eV off in HSE06, and up to 1.7 and 1.1 too low."}, "notes": ["The slab was started in the crystal's magnetic order, and no other was tried at the face.", "Layers, chains or molecules can stay where the learned potential left them, with forces under the limit, so the outer atoms' moves are unsure.", "The moments are sizes, for each element's outermost atoms, however deep those lie. Each is within a sphere whose radius is about 0.4 of its atom's shortest bond, so a change in that bond at the face changes the value by that alone.", "The cut isn't flat, but goes round some atoms.", "The cut breaks 2.0 N–Cu (2.15 Å) bonds per nm², besides 4.0 H···O (1.91 to 2.09 Å) hydrogen bonds, for the two new faces together.", "The slab's two sides differ, so its energy and stress are their means, and any pair of numbers is in the order of the terminations.", "The slab's atoms weren't shaken in DFT, so any distortion that orders the orbitals at the face may have been missed. In our tests with a U on six faces whose ions have a choice of orbitals, shaking lowered two surface energies, by 12 and 23%.", "The slab is bare and stoichiometric. A learned potential (PET-OMat) chose its cut and starting positions, from which r²SCAN+rVV10 relaxed it, with its middle held. A reconstruction may have been missed.", "The remaining notes are on the crystal's structure and ground state.", "r²SCAN binds monovalent Cu in oxides too weakly against divalent Cu and the metal, by about 0.1 eV for each Cu atom in our test against measurement. So it makes Cu₂O unstable against CuO and Cu, though the real one is stable.", "Without a U, the gap in r²SCAN+rVV10 of a compound with moments on an open d shell can be several times too narrow.", "r²SCAN+rVV10 can choose the wrong magnetic order, or give one to a crystal that really has none."], "caution": "Some of these results are doubtful; see the notes after them.", "values": {"mean_surface_energy_J_per_m2": 0.23, "ionisation_energy_eV": [5.59, 5.51], "electron_affinity_eV": [4.29, 4.2], "ionisation_energy_hse06_eV": [7.07, 7.04], "electron_affinity_hse06_eV": [3.49, 3.46], "mean_tensile_surface_stress_averaged_over_directions_N_per_m": 0.2, "outer_atoms_move_out_from_slab_middle_A": [{"H": -0.86}, {"H": 0.08}], "moment_within_spheres_of_topmost_atoms_μB": [{"Cu": 0.67}, {"Cu": 0.63}], "their_moment_within_spheres_in_the_crystal_μB": [{"Cu": 0.67}, {"Cu": 0.67}]}, "structure": {"cell": {"a": 7.106, "b": 7.856, "c": 10.83, "alpha": 77.81, "beta": 81.44, "gamma": 64.7}, "sites": [["N", "2i", 0.1314, 0.0824, 0.3478], ["N", "2i", 0.2423, 1.0107, 0.2463], ["H", "2i", 0.0141, 0.5811, 0.8502], ["H", "2i", 0.0254, 0.505, 0.7036], ["H", "2i", 0.1273, 0.1414, 0.5211], ["H", "2i", 0.1762, 0.6547, 0.3335], ["H", "2i", 0.253, 0.4298, 0.7861], ["H", "2i", 0.2551, 0.7346, 0.6711], ["H", "2i", 0.2895, 0.6613, 0.5422], ["H", "2i", 0.271, 0.1346, 0.6706], ["H", "2i", 0.3214, 0.3871, 0.071], ["H", "2i", 0.3763, 0.4934, 0.3935], ["H", "2i", 0.4017, 0.3192, 0.2295], ["H", "2i", 0.4525, 0.5024, 0.1284], ["H", "2i", 0.4751, 0.1161, 0.8462], ["Cu", "2i", 0.0829, 1.0101, 0.0927], ["C", "2i", 0.052, 0.2932, 0.8708], ["C", "2i", 0.0863, 0.463, 0.7968], ["C", "2i", 0.2305, 0.0788, 0.4432], ["C", "2i", 0.3511, 0.775, 0.9125], ["C", "2i", 0.4493, 0.9358, 0.2412], ["C", "2i", 0.4489, 1.0011, 0.4455], ["C", "2i", 0.4414, 0.3672, 0.1312], ["C", "2i", 0.4395, 0.0731, 0.6608], ["O", "2i", 0.0327, 0.7831, 0.1828], ["O", "2i", 0.1122, 0.2339, 0.9818], ["O", "2i", 0.1976, 0.8223, 0.847], ["O", "2i", 0.2332, 0.5825, 0.4138], ["O", "2i", 0.3423, 0.8372, 0.0127], ["O", "2i", 0.3613, 0.6736, 0.6082]], "relaxed_in": "r²SCAN+rVV10", "starting_structure": "a measured one from the Crystallography Open Database", "slab": {"atoms": 180, "thickness_A": 31.7, "surface_cell": {"a": 7.11, "b": 7.86, "gamma": 64.7}}}, "ground_state": {"method": "r²SCAN+rVV10", "program": "dft", "energy_above_hull_meV_per_atom": 198, "magnetic_order": "antiferromagnetic"}, "notes_on_the_results": {"notes": ["Relaxing moves H atoms by up to 1.6 Å, so the values are of a face that has rearranged, and may no longer end as it was cut.", "The remaining notes are on the crystal's structure and ground state.", "Its volume ends 8% smaller than in the measured structure from which it began. The calculation leaves out thermal and zero-point expansion."]}, "run_times": {"this_property": ["The learned potential PET-OMat, first guess at the structure, which DFT may not use (60 atoms): 44 s on 4 vCPUs (AMD EPYC).", "The learned potential PET-OMat, screening and relaxations of candidate slabs, 6 runs: from 9 s (at most 96 atoms) to 22 min (at most 200 atoms, 13 faces) on 16 vCPUs, summing to 33 min.", "r²SCAN+rVV10 relaxation in a fixed cell, 8 runs (spin-polarised, cell with vacuum): from 2.4 min (120 atoms, 9 k-points, 13 steps) to 7.9 min (180 atoms, 6 k-points, 10 steps) on 16 vCPUs, summing to 40 min.", "r²SCAN+rVV10 single point, 17 runs (spin-polarised): from 28 s (120 atoms, 4 k-points, cell with vacuum) to 2.9 min (180 atoms, 6 k-points, cell with vacuum) on 16 vCPUs, summing to 19 min.", "r²SCAN+rVV10 single point with band energies, 5 runs (spin-polarised): from 21 s (60 atoms, 18 k-points, bands at 1 k-point) to 3.7 min (180 atoms, 9 k-points, bands at 20 k-points, cell with vacuum) on 16 vCPUs (AMD EPYC), summing to 14 min.", "HSE06 single point with band energies (60 atoms, 18 k-points, bands at 5 k-points, spin-polarised): 83 s on 32 vCPUs (Intel Xeon).", "HSE06 single point, 4 runs (120 atoms, spin-polarised, cell with vacuum): from 2.7 min to 3.3 min (both of those: 4 k-points) on 16 vCPUs (AMD EPYC), summing to 12 min.", "Together these used 32 vCPU-hours.", "These runs were for 4 cuts of its faces together."]}}